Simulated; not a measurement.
{"formula": "MoPd2Pt", "space_group": "I4/mmm", "property": "orbital make-up of the electronic states", "method": {"name": "r²SCAN, with Löwdin's projections of the states", "program": "our DFT code", "known_error": "In our tests on 61 crystals, our DFT code and VASP agreed within 0.05 eV on a centre and 1 point on a share nine times in ten, but another choice of orbitals often changes a share by 10 to 60% of itself, and typically moves a centre by 0.1 eV, or by 0.3 for an early metal's d and 0.7 for a metal's p."}, "notes": ["Our DFT code projects the states on free atoms' orbitals, made orthogonal by Löwdin's method, and our own script averages over energy, so counts and shares are approximate.", "A shell's centre is the mean energy of the middle 80% of its filled states, over all its element's atoms, and its marks are the means around their 10% and 90% points. Its count includes its share of the bonds, so a formally empty shell has one too.", "Energies are from the Fermi level, and states are counted down to −12 eV, or −17 for Mo 4d. A shell may have gaps between its marks, so its centre is a mean and needn't be a level. Weight in a distant band can pull a mark far out, and the centre too.", "Densities of states are of both spins, and are converged to about 5%, except beside narrow peaks and in dips. Those at the Fermi level are averaged over about 0.1 eV, so beside a steep edge they take in its tail.", "The rest of the states lies in shells that aren't named, such as most elements' outer s, or in no orbital, as between the atoms. Most metals' empty p shells aren't projected on, so their neighbours' counts and shares take in part of that weight.", "These states are calculated without spin–orbit coupling, which would split Pt 5d."], "structure": {"cell": {"a": 3.837, "c": 8.112}, "sites": [["Mo", "2a", 0, 0, 0], ["Pd", "4d", 0, 0.5, 0.25], ["Pt", "2b", 0, 0, 0.5]], "relaxed_in": "r²SCAN", "starting_structure": "a calculated one from the Alexandria database"}, "values": {"filled_shells": {"Mo 4d": {"electrons_per_atom": 5.1, "centre_eV": -2.97, "lower_mark_eV": -5.9, "upper_mark_eV": -0.4}, "Pd 4d": {"electrons_per_atom": 9.2, "centre_eV": -3.51, "lower_mark_eV": -5.7, "upper_mark_eV": -1.3}, "Pt 5d": {"electrons_per_atom": 8.9, "centre_eV": -3.79, "lower_mark_eV": -5.8, "upper_mark_eV": -1.1}}, "states_at_the_fermi_level_per_eV_per_atom": 0.6, "mean_states_per_eV_per_atom_in_ranges_from_the_fermi_level": {"−1.5 to 0 eV": 0.89, "−0.3 to 0 eV": 0.61, "0 to 0.3 eV": 0.64, "0 to 1.5 eV": 0.99}, "shares_at_the_fermi_level_percent": {"Mo 4d": 59, "Pd 4d": 17, "Pt 5d": 13, "the rest": 11}, "states_at_the_fermi_level_per_eV_per_atom_of_its_element": {"Mo 4d": 1.41, "Pd 4d": 0.2, "Pt 5d": 0.31}}, "ground_state": {"method": "r²SCAN", "program": "our DFT code", "energy_above_hull_meV_per_atom": 75, "magnetic_order": "none"}, "notes_on_the_results": {"notes": ["Within 1.5 eV of the Fermi level the density of states, per eV and atom and averaged over about 0.1 eV, is highest (1.78) at +1.00 eV. It stays above half of that from +0.58 to +1.28 eV. Within 1.5 eV of the Fermi level it is lowest (0.44) at +1.45 eV."]}, "run_times": {"this_property": ["Our DFT code, r²SCAN single point with density of states (4 atoms, 10×10×10 k-mesh, 19×19×19 k-mesh for the density of states): 43 s on 4 vCPUs (Intel Xeon)."]}}